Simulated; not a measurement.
{"formula": "SrBiGaS4", "space_group": "P2_1/m", "property": "orbital make-up of the electronic states", "method": {"name": "r²SCAN+rVV10, with Löwdin's projections of the states", "program": "our DFT code", "known_error": "In our tests on 61 crystals, our DFT code and VASP agreed within 0.05 eV on a centre and 1 point on a share nine times in ten, but another choice of orbitals often changes a share by 10 to 60% of itself, and typically moves a centre by 0.1 eV, or by 0.3 for an early metal's d and 0.7 for a metal's p."}, "notes": ["Our DFT code projects the states on free atoms' orbitals, made orthogonal by Löwdin's method, and our own script averages over energy, so counts and shares are approximate.", "A shell's centre is the mean energy of the middle 80% of its filled states, over all its element's atoms, and its marks are the means around their 10% and 90% points. Its count includes its share of the bonds, so a formally empty shell has one too.", "Energies are from the valence-band top, and states are counted down to −17 eV. A shell may have gaps between its marks, so its centre is a mean and needn't be a level. Weight in a distant band can pull a mark far out, and the centre too.", "The shares of the highest filled and the lowest empty state are means over any states that are degenerate with them. Those within 0.3 eV can differ, since a flatter band nearby can outweigh that state.", "The rest of the states lies in shells that aren't named, such as most elements' outer s, or in no orbital, as between the atoms. Most metals' empty p shells aren't projected on, so their neighbours' counts and shares take in part of that weight.", "The empty d shell of Sr is projected on for the shares, and not for the counts.", "The d shell of Sr is wide enough to take in part of the neighbours' states, so its weight in the filled states can be too high.", "These states are calculated without spin–orbit coupling, which would split Bi 6p.", "The remaining notes are on the crystal's structure and ground state.", "Without spin–orbit coupling, the gap in r²SCAN+rVV10 of a compound of Pb, Bi or Po can be far wider than the real one, as it is in PbTe and Bi₂Te₃.", "With spin–orbit coupling a gap in r²SCAN+rVV10 is usually too narrow, so it needn't be nearer the real one than the gap without."], "structure": {"cell": {"a": 6.602, "b": 6.72, "c": 8.05, "beta": 107.81}, "sites": [["Sr", "2e", 0.2434, 0.25, 0.4404], ["Bi", "2e", 0.2709, 0.25, 0.9556], ["Ga", "2e", 0.7296, 0.25, 0.8096], ["S", "2e", 0.938, 0.25, 0.6359], ["S", "2e", 0.942, 0.25, 0.0891], ["S", "4f", 0.4993, 0.0079, 0.2433]], "relaxed_in": "r²SCAN+rVV10", "starting_structure": "a calculated one from the Alexandria database"}, "values": {"filled_shells": {"Bi 6s": {"electrons_per_atom": 2.0, "centre_eV": -9.85, "lower_mark_eV": -13.2, "upper_mark_eV": -3.3}, "Bi 6p": {"electrons_per_atom": 2.0, "centre_eV": null, "lower_mark_eV": null, "upper_mark_eV": -1.7}, "Ga 4s": {"electrons_per_atom": 0.9, "centre_eV": -8.02, "lower_mark_eV": -13.5, "upper_mark_eV": -5.1}, "Ga 4p": {"electrons_per_atom": 1.8, "centre_eV": null, "lower_mark_eV": null, "upper_mark_eV": -2.0}, "S 3p": {"electrons_per_atom": 4.8, "centre_eV": -2.06, "lower_mark_eV": -4.6, "upper_mark_eV": -0.7}}, "shares_within_0.3_eV_of_the_valence_band_top_percent": {"S 3p": 93, "Bi 6s": 2, "Sr 4d": 1, "Bi 6p": 1, "the rest": 2}, "shares_within_0.3_eV_of_the_conduction_band_bottom_percent": {"Bi 6p": 64, "S 3p": 21, "Sr 4d": 5, "Ga 4s": 1, "Ga 4p": 1, "the rest": 9}, "shares_of_the_highest_filled_state_percent": {"S 3p": 97, "Bi 6p": 1, "the rest": 1}, "shares_of_the_lowest_empty_state_percent": {"Bi 6p": 64, "S 3p": 15, "Sr 4d": 5, "Ga 4s": 1, "the rest": 14}}, "ground_state": {"method": "r²SCAN+rVV10", "program": "our DFT code", "energy_above_hull_meV_per_atom": 80, "magnetic_order": "none"}, "notes_on_the_results": {"notes": ["Part of Bi 6p lies far down, among the s bands, which pull its lower mark down to −11.0 eV, and can pull its centre too, which comes out at −3.94 eV, so neither is given as a value.", "Part of Ga 4p lies far down, among the s bands, which pull its lower mark down to −12.7 eV, and can pull its centre too, which comes out at −6.71 eV, so neither is given as a value."]}, "run_times": {"this_property": ["Our DFT code, r²SCAN+rVV10 single point with density of states, 2 runs (14 atoms, 4×4×4 k-mesh, 648-point k-mesh for the density of states): 39 to 51 s each on 16 vCPUs.", "Of these, the runs added for the analysis of the shells (methods run: r²SCAN+rVV10) used 14 vCPU-minutes.", "Of these, the runs added for the analysis of the band edges (methods run: r²SCAN+rVV10) used 10 vCPU-minutes.", "A calculation may also rest on runs that weren't added for it."]}}